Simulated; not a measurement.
{"material": "amorphous SiO₂/largely crystalline HfO₂ with an oxide layer of 50% Ba and 50% Sc", "family": "dipole layers between amorphous silica and largely crystalline hafnia", "design": {"dopant": "Sc", "codopant": "Ba", "share": 50}, "added_cations_1e14_per_cm2": {"Ba": 3.63, "Sc": 3.63}, "method": "Learned potentials made this structure. NEP89 quenched the two films, and PET-MAD relaxed them, and then, with every mass set to 25 u, melted the middle of the stack at 5000 K, held it at 3200 K for 4.5 ps, cooled it to 1400 K in 9 ps and then to 100 K, and relaxed it. r²SCAN at 500 eV (PAW, Γ point, dipole correction) then relaxed it for up to 12 steps, towards 0.12 eV/Å. Atoms tagged 0 stayed where the potentials put them, and those tagged 2 moved as one body. The undoped stacks' and crystalline oxides' values were calculated beforehand in the DFT code, with the same PAW files. A threshold shift is the vacuum step of a blank, which is the same stack with a layer of HfO₂, less this stack's.", "check_against_measurements": "This method missed its check: for six elements, differences between mean shifts were 0.32 V off, where 0.25 was allowed and predicting no change gives 0.44. That supports a large change's direction, and not its size. The other quantities are unchecked. No measured shift was compared for Ba. Measured with Sc alone, in other stacks: −0.05 V for a whole film of its oxide, with fixed charge taken out (Adachi et al., ECS Transactions 11(4), 157, 2007).", "limits": "There is no silicon channel, gate metal or fixed charge, and the layer was put at the interface by hand. The potentials have no explicit long-range electrostatics. PET-MAD's energies favour large dipoles more than r²SCAN's do, so it probably exaggerates differences between layers. The slab's free faces can set its gap. The melt's height is fixed by an assumed volume for each oxide, which the added thickness mostly repeats.", "note": "This is one small glass. Its step scatters from glass to glass by 0.6 to 1.2 V, depending on the layer, so only the mean of many is a prediction. A state's shares are as the DFT code divides it among the atoms, and another division would give other shares.", "zero_of_the_shifts": "The blank only adds HfO₂ to HfO₂, which should shift nothing, yet its vacuum step lies 0.26 ± 0.05 V from that of the stack with no layer, for an unknown cause. So the zero of these shifts is unsure by about that much, and those from the blank were mostly more negative than the measured ones.", "threshold_shift_of_all_cells_V": {"mean": -0.88, "standard_error": 0.081, "cells": 128, "mean_from_the_stack_with_no_layer": -0.615}, "r2SCAN": {"vacuum_step_hafnia_less_silica_eV": -1.732, "slab_gap_eV": 2.844, "highest_filled_state_shares": {"O": 0.95, "Si": 0.04, "Hf": 0.0, "Ba": 0.01, "Sc": 0.0}, "lowest_empty_state_shares": {"O": 0.4, "Si": 0.0, "Hf": 0.6, "Ba": 0.0, "Sc": 0.0}, "threshold_shift_V": 0.055, "largest_force_left_eV_per_angstrom": 0.085, "dopants": {"Ba": {"effective_coordination_number": 5.4, "oxygen_bond_angstrom": 2.685, "share_of_its_oxygens_on_Si": 0.75, "share_of_its_oxygens_on_Hf": 0.25}, "Sc": {"effective_coordination_number": 4.83, "oxygen_bond_angstrom": 2.068, "share_of_its_oxygens_on_Si": 0.5, "share_of_its_oxygens_on_Hf": 0.5}}, "Si_O_Si_bridges": 40, "oxygens_on_one_Si": 15, "O_O_bonds": 0}, "structure_from_the_learned_potentials": {"cell_angstrom": [10.5, 10.5, 29.0], "elements": "O O O O Si O O Si Si Si O O Si O O O O Si Si O O O O O Si Si O Si O O O O O Si Si Si O Si Si Si Si O O O O O O Si O O O O O O O O O O Si Si Si O O Si O O Si O O O Si O O O Hf O O Hf O O O Hf O O Hf O Hf Hf O O O O Hf Hf Hf O O O Hf Hf O O O O O O O Hf Hf Hf Hf O O Hf Hf O O O O Hf O O Hf Hf O Hf O Hf O O O Hf O O O O O O Hf O O O O O O O Ba Ba O O Sc Sc O Ba O Sc Sc O O O O Ba", "tags": "010010111110011101101110100110101000000001110010011010100001000001101110212112121222212221121112211222222211111112221111121121121212121222221211111111111111111111", "positions_angstrom": [[6.782, 2.084, 7.42], [10.492, 9.984, 12.288], [2.41, 1.189, 8.218], [6.141, 0.869, 5.18], [0.628, 9.583, 13.778], [6.708, 7.78, 6.449], [3.614, 4.282, 14.286], [6.392, 2.023, 11.135], [0.21, 5.551, 9.62], [7.354, 9.777, 11.801], [8.229, 1.791, 14.474], [4.824, 8.987, 5.301], [7.979, 6.825, 6.867], [5.113, 1.564, 12.091], [3.777, 3.684, 9.896], [0.877, 4.648, 10.652], [10.348, 5.186, 8.102], [2.414, 0.403, 9.643], [8.486, 7.395, 9.84], [9.706, 1.882, 7.823], [6.595, 3.648, 11.053], [1.334, 0.46, 14.241], [10.047, 6.918, 10.144], [5.014, 4.557, 7.617], [4.58, 10.492, 11.718], [10.426, 5.354, 6.487], [1.465, 5.712, 6.035], [6.278, 5.336, 10.966], [2.038, 9.356, 9.298], [2.702, 5.34, 8.313], [7.648, 6.094, 10.358], [10.083, 3.88, 5.93], [7.542, 0.943, 11.706], [9.359, 0.531, 8.657], [7.016, 2.098, 5.807], [4.957, 0.007, 5.909], [5.346, 5.989, 5.359], [6.513, 0.741, 8.277], [1.21, 9.049, 7.941], [5.143, 7.518, 5.968], [9.977, 2.309, 6.276], [8.183, 8.713, 10.766], [10.069, 2.181, 12.404], [5.133, 5.829, 9.869], [9.336, 6.486, 5.991], [7.905, 10.429, 8.296], [3.823, 0.31, 10.33], [2.366, 6.455, 7.186], [0.948, 1.643, 5.941], [5.833, 9.537, 11.301], [6.115, 1.387, 9.676], [7.331, 5.355, 7.056], [1.447, 1.122, 10.772], [8.602, 1.874, 5.467], [1.543, 8.25, 13.989], [1.222, 7.476, 7.731], [6.362, 3.542, 5.407], [3.753, 7.246, 6.832], [2.174, 0.802, 6.621], [3.956, 3.5, 15.64], [5.979, 4.816, 6.337], [10.334, 9.829, 8.216], [5.356, 10.391, 7.506], [4.13, 4.898, 8.934], [1.809, 9.721, 6.593], [3.79, 9.838, 12.902], [9.383, 2.781, 13.802], [3.577, 0.885, 5.801], [9.52, 0.844, 10.199], [2.843, 2.346, 15.957], [10.474, 0.899, 11.488], [8.545, 7.534, 8.187], [7.751, 5.596, 21.993], [0.726, 4.604, 17.925], [2.499, 6.715, 22.29], [2.475, 6.789, 20.1], [9.733, 6.464, 16.028], [9.501, 1.464, 22.291], [9.512, 1.855, 20.126], [7.749, 8.122, 21.801], [7.927, 4.327, 17.389], [4.249, 4.132, 23.39], [4.241, 2.875, 21.807], [5.999, 8.088, 23.753], [2.499, 1.466, 22.291], [6.345, 5.475, 15.642], [6.001, 6.714, 22.285], [4.248, 9.381, 23.388], [2.502, 5.281, 23.82], [0.828, 1.869, 18.114], [2.073, 10.041, 16.76], [0.746, 8.122, 21.804], [7.591, 8.051, 19.66], [2.321, 0.362, 18.481], [4.258, 2.803, 19.662], [6.002, 5.28, 23.813], [0.747, 2.872, 21.808], [8.108, 9.814, 18.872], [6.263, 0.396, 18.276], [6.0, 1.464, 22.29], [9.5, 2.837, 23.761], [2.497, 8.088, 23.759], [5.999, 0.028, 23.816], [2.5, 0.03, 23.817], [4.249, 0.349, 21.997], [7.749, 2.872, 21.805], [5.884, 4.089, 19.157], [9.451, 5.705, 17.814], [7.748, 3.194, 19.613], [0.783, 3.293, 19.573], [4.282, 7.891, 19.711], [4.386, 6.74, 18.078], [7.577, 6.809, 18.091], [0.749, 9.377, 23.388], [7.75, 9.376, 23.386], [9.5, 0.027, 23.818], [7.735, 1.824, 18.161], [2.471, 1.72, 20.185], [6.01, 6.863, 20.252], [9.507, 0.691, 18.393], [9.494, 7.245, 20.029], [7.75, 0.347, 21.999], [2.504, 5.688, 17.828], [6.011, 5.488, 17.572], [9.499, 8.085, 23.756], [0.9, 8.144, 19.72], [5.443, 2.766, 15.581], [7.751, 4.13, 23.386], [6.06, 1.698, 20.17], [9.498, 5.279, 23.815], [4.292, 1.202, 18.285], [0.75, 4.129, 23.392], [2.723, 4.122, 19.405], [5.998, 2.84, 23.758], [2.794, 9.256, 19.561], [0.75, 0.346, 21.998], [0.752, 5.594, 21.999], [2.498, 2.839, 23.763], [9.501, 6.713, 22.286], [4.241, 8.124, 21.803], [0.804, 7.193, 18.003], [4.248, 5.598, 21.998], [0.422, 9.958, 19.126], [2.349, 6.5, 16.046], [9.657, 0.59, 16.456], [6.585, 10.35, 16.41], [3.921, 6.749, 13.896], [4.12, 0.235, 15.164], [9.411, 4.358, 19.642], [9.868, 9.108, 14.755], [0.814, 7.758, 15.914], [8.219, 10.406, 15.12], [5.998, 5.917, 12.418], [2.642, 3.27, 11.998], [0.1, 3.011, 14.818], [0.958, 1.579, 15.83], [7.229, 3.612, 15.403], [4.051, 4.46, 17.014], [7.556, 9.392, 13.354], [8.458, 4.126, 13.774], [5.723, 9.209, 19.237], [8.249, 6.693, 13.762]]}, "structure_after_r2SCAN": {"cell_angstrom": [10.5, 10.5, 29.0], "elements": "O O O O Si O O Si Si Si O O Si O O O O Si Si O O O O O Si Si O Si O O O O O Si Si Si O Si Si Si Si O O O O O O Si O O O O O O O O O O Si Si Si O O Si O O Si O O O Si O O O Hf O O Hf O O O Hf O O Hf O Hf Hf O O O O Hf Hf Hf O O O Hf Hf O O O O O O O Hf Hf Hf Hf O O Hf Hf O O O O Hf O O Hf Hf O Hf O Hf O O O Hf O O O O O O Hf O O O O O O O Ba Ba O O Sc Sc O Ba O Sc Sc O O O O Ba", "tags": "010010111110011101101110100110101000000001110010011010100001000001101110212112121222212221121112211222222211111112221111121121121212121222221211111111111111111111", "positions_angstrom": [[6.782, 2.084, 7.42], [10.473, 10.027, 12.153], [2.41, 1.189, 8.218], [6.141, 0.869, 5.18], [0.816, 9.603, 13.52], [6.708, 7.78, 6.449], [4.104, 4.591, 13.951], [6.437, 2.049, 11.111], [0.232, 5.538, 9.616], [7.486, 9.827, 11.753], [8.644, 1.966, 14.401], [4.824, 8.987, 5.301], [7.979, 6.825, 6.867], [5.167, 1.531, 12.064], [3.793, 3.696, 9.911], [0.908, 4.657, 10.66], [10.348, 5.186, 8.102], [2.487, 0.375, 9.615], [8.556, 7.388, 9.813], [9.706, 1.882, 7.823], [6.634, 3.667, 11.036], [1.564, 0.478, 13.883], [10.12, 6.937, 10.122], [5.014, 4.557, 7.617], [4.692, 10.453, 11.646], [10.426, 5.354, 6.487], [1.465, 5.712, 6.035], [6.375, 5.353, 10.89], [2.063, 9.341, 9.282], [2.702, 5.34, 8.313], [7.748, 6.036, 10.218], [10.083, 3.88, 5.93], [7.611, 1.001, 11.671], [9.359, 0.531, 8.657], [7.016, 2.098, 5.807], [4.957, 0.007, 5.909], [5.346, 5.989, 5.359], [6.513, 0.741, 8.277], [1.21, 9.049, 7.941], [5.143, 7.518, 5.968], [9.977, 2.309, 6.276], [8.285, 8.696, 10.764], [10.245, 2.285, 12.228], [5.161, 5.834, 9.857], [9.336, 6.486, 5.991], [7.905, 10.429, 8.296], [3.905, 0.212, 10.276], [2.366, 6.455, 7.186], [0.948, 1.643, 5.941], [5.98, 9.55, 11.222], [6.124, 1.406, 9.668], [7.331, 5.355, 7.056], [1.558, 1.121, 10.728], [8.602, 1.874, 5.467], [1.649, 8.216, 13.537], [1.222, 7.476, 7.731], [6.362, 3.542, 5.407], [3.753, 7.246, 6.832], [2.174, 0.802, 6.621], [4.442, 3.773, 15.271], [5.979, 4.816, 6.337], [10.334, 9.829, 8.216], [5.356, 10.391, 7.506], [4.13, 4.898, 8.934], [1.809, 9.721, 6.593], [4.008, 9.753, 12.868], [9.757, 2.936, 13.655], [3.577, 0.885, 5.801], [9.555, 0.901, 10.167], [3.332, 2.59, 15.438], [10.576, 0.954, 11.391], [8.545, 7.534, 8.187], [8.284, 5.886, 21.65], [1.251, 4.903, 17.69], [3.032, 7.006, 21.946], [2.986, 7.066, 19.754], [10.107, 6.384, 15.769], [10.034, 1.754, 21.948], [10.032, 2.139, 19.795], [8.282, 8.413, 21.458], [8.391, 4.6, 17.36], [4.782, 4.422, 23.046], [4.774, 3.165, 21.463], [6.533, 8.378, 23.409], [3.032, 1.757, 21.948], [6.894, 5.653, 15.48], [6.535, 7.004, 21.941], [4.782, 9.671, 23.044], [3.035, 5.572, 23.476], [1.342, 2.155, 17.776], [2.711, 10.557, 16.397], [1.28, 8.412, 21.46], [8.104, 8.352, 19.34], [2.856, 0.672, 18.186], [4.783, 3.118, 19.321], [6.536, 5.57, 23.47], [1.281, 3.163, 21.465], [8.636, 10.13, 18.648], [6.788, 0.679, 18.056], [6.534, 1.755, 21.946], [10.034, 3.127, 23.418], [3.03, 8.379, 23.416], [6.533, 0.319, 23.473], [3.034, 0.321, 23.474], [4.782, 0.64, 21.654], [8.282, 3.162, 21.462], [6.358, 4.388, 18.909], [9.976, 5.996, 17.694], [8.278, 3.476, 19.248], [1.314, 3.557, 19.266], [4.8, 8.142, 19.37], [4.873, 7.028, 17.716], [8.105, 7.17, 17.743], [1.283, 9.668, 23.045], [8.284, 9.667, 23.043], [10.034, 0.317, 23.474], [8.271, 2.095, 17.782], [2.992, 2.005, 19.86], [6.538, 7.106, 19.89], [10.051, 0.957, 18.075], [10.016, 7.476, 19.677], [8.284, 0.638, 21.656], [3.044, 5.907, 17.464], [6.556, 5.817, 17.365], [10.032, 8.376, 23.412], [1.429, 8.41, 19.343], [5.918, 3.014, 15.261], [8.285, 4.421, 23.043], [6.62, 1.987, 19.837], [10.032, 5.57, 23.472], [4.832, 1.508, 17.979], [1.284, 4.419, 23.049], [3.249, 4.403, 19.124], [6.532, 3.13, 23.414], [3.328, 9.48, 19.118], [1.284, 0.636, 21.655], [1.285, 5.885, 21.656], [3.032, 3.129, 23.42], [10.035, 7.004, 21.943], [4.774, 8.415, 21.46], [1.191, 7.502, 17.612], [4.782, 5.888, 21.655], [0.976, 10.245, 18.822], [2.77, 6.636, 15.688], [10.199, 0.723, 16.167], [7.064, 10.533, 16.224], [4.09, 7.059, 13.341], [4.807, 0.526, 14.9], [9.961, 4.636, 19.411], [10.161, 9.132, 14.626], [1.07, 7.648, 15.483], [8.645, 10.542, 14.95], [6.243, 6.048, 12.307], [2.682, 3.315, 12.084], [0.597, 3.143, 14.501], [1.505, 1.66, 15.486], [7.724, 3.781, 15.31], [4.505, 4.641, 16.721], [7.711, 9.498, 13.314], [8.849, 4.284, 13.651], [6.25, 9.477, 18.985], [8.47, 6.817, 13.537]]}, "run_times": ["melt and quench of 2 cells with the learned potential PET-MAD, 64 runs (162 atoms): 1,989 to 7,762 s each on 4 vCPUs (AMD EPYC, Intel Xeon).", "r²SCAN relaxation, 128 runs (162 atoms): 109 to 644 s each on 16 vCPUs (AMD EPYC, Intel Xeon).", "HSE06 single point, 4 runs (162 atoms): 524 to 730 s each on 16 vCPUs (AMD EPYC)."]}